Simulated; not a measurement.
{"material": "monolayer WSSe (S side down) on Pt₃Sn(111)", "family": "contacts to monolayer semiconductors", "design": {"channel": "S-down-WSSe", "contact": "Pt3Sn", "face": null}, "system": "monolayer WSSe (S side down) on Pt₃Sn(111)", "channel": "WSSe (S side down)", "contact": "Pt₃Sn", "contact_structure": "L1₂", "contact_face": "(111)", "method": "One unstrained sheet on a slab of the contact, relaxed in r²SCAN+rVV10 by our DFT code, with 0.1 eV of Gaussian smearing, from a structure that the learned potential PET-MAD had chosen and relaxed. The free sheet's HSE06 band edges, with spin–orbit shifts from r²SCAN in VASP, are placed by the electrostatic potential at the sheet's innermost atoms. The values are the cells' weighted mean.", "check_against_measurements": {"summary": "Against published spectra of 18 monolayers on clean conductors (such as those of Bruix et al.), hole barriers were 0.20 eV off (root mean square, and 0.64 at worst), and the change from one channel to another 0.13 eV off, while three monolayer transistors' electron barriers (Xing et al. and Liu et al.) were 0.16 to 0.63 eV under the calculated ones. The change from one contact to another is much less sure: in those spectra it was 0.23 eV off, no better than predicting no change (0.20), and in devices, mostly of thicker flakes that were calculated as one sheet, it was 0.34 eV off against 0.42, a gain that rests on one laboratory's series, with only 5 of 14 large calculated changes measured at half their size or more. One more measured contact gave no result, as its relaxation didn't settle. A later comparison, with one spectrum each of MoSSe, WSSe, PtTe₂, phosphorene, arsenene and PbI₂ (such as that of Sakano et al.), was worse: their hole barriers were 0.38 eV off (0.73 for phosphorene), and a change of channel 0.41 eV, against 0.73 for predicting none. Beyond those, only the dichalcogenides of Mo and W, PtSe₂, InSe and GaSe were compared. The other properties, the metallic compounds and most of the other contacts weren't.", "properties": {"electron barrier": {"bar": "missed, with an error of 0.23 eV in a change of contact in spectra, against 0.20 for predicting no change, though it met the bar in devices and, over all the spectra, for a change of channel", "least_change_taken_as_resolved": "0.45 eV"}, "hole barrier": {"bar": "missed, with an error of 0.23 eV in a change of contact in spectra, against 0.20 for predicting no change, though it met the bar in devices and, over all the spectra, for a change of channel", "least_change_taken_as_resolved": "0.45 eV"}}, "failed": {"a barrier's change between two contacts, against spectra": "an error in a change of 0.23 eV, against a bar of 0.40 and 0.20 for predicting no change, though it beat that against devices"}}, "limits": "This is an ideal, clean and static contact to an undoped sheet, unlike a metal that is evaporated straight onto one. The free sheet's edges are moved rigidly, which leaves out the contact's screening of the gap and the mixing of their states. Barriers read from transistors can be far lower. Only pure Fe, Co and Ni have spin, and no charge density wave is looked for, though a contact's free top layer can relax into one. The sheet can shift one thin slab's work function by up to about 0.3 eV.", "notes": ["its edges are moved with the potential at its middle, so once carriers enter a band that lies on one side, the barriers can be off by about 0.3 eV"], "definitions": "The electron barrier is the sheet's conduction edge less the Fermi level, and the hole barrier the Fermi level less its valence edge. The spacing is between the two facing planes of atoms. The work of separation parts the two without letting either relax.", "free_sheet": {"structure": "Janus 2H", "lattice_A": [3.233, 3.233], "ionisation_energy_eV": 5.964, "electron_affinity_eV": 4.034}, "values": {"electron_barrier_eV": 0.819, "hole_barrier_eV": 1.111, "work_function_of_slab_underside_eV": 5.233, "vacuum_level_change_on_adding_sheet_eV": -1.048, "rigid_work_of_separation_J_per_m2": 0.805, "spacing_between_outer_planes_A": 2.646}, "cells": [{"contact_thickness": "4 planes", "contact_strains": [-0.0125, -0.0125], "area_A2": 27.16, "weight": 0.5, "values": {"electron_barrier_eV": 0.818, "hole_barrier_eV": 1.112, "work_function_of_slab_underside_eV": 5.241, "vacuum_level_change_on_adding_sheet_eV": -1.059, "rigid_work_of_separation_J_per_m2": 0.81, "spacing_between_outer_planes_A": 2.636}, "largest_force_eV_per_A": 0.015, "structure_from_learned_potential": {"cell_A": [[0.0, 5.6, 0.0], [-4.849, -2.8, 0.0], [0.0, 0.0, 27.053]], "symbols": ["W", "S", "Se", "W", "S", "Se", "W", "S", "Se", "Pt", "Pt", "Pt", "Sn", "Pt", "Pt", "Pt", "Sn", "Pt", "Pt", "Pt", "Sn", "Pt", "Pt", "Pt", "Sn"], "positions_A": [[-4.854, -0.011, 18.316], [-4.85, 1.916, 16.822], [-4.853, 1.838, 20.053], [-1.62, -0.011, 18.362], [-1.674, 1.827, 16.822], [-1.604, 1.863, 20.052], [-3.238, 2.788, 18.363], [-3.185, 4.622, 16.824], [-3.25, 4.664, 20.052], [-0.015, -0.212, 14.383], [-2.23, 1.495, 14.389], [-2.603, 4.319, 14.388], [0.002, 2.802, 14.052], [-3.233, 0.0, 11.883], [-0.808, 4.2, 11.883], [-0.808, 1.4, 11.883], [-3.233, 2.8, 12.036], [-1.616, 2.8, 9.58], [-4.041, -1.4, 9.58], [-4.041, 1.4, 9.58], [-1.616, 0.0, 9.503], [0.0, 0.0, 7.278], [-2.425, 1.4, 7.278], [-2.425, -1.4, 7.278], [0.0, 2.8, 7.0]]}, "structure_after_dft": {"cell_A": [[0.0, 5.6, 0.0], [-4.849, -2.8, 0.0], [0.0, 0.0, 27.053]], "symbols": ["W", "S", "Se", "W", "S", "Se", "W", "S", "Se", "Pt", "Pt", "Pt", "Sn", "Pt", "Pt", "Pt", "Sn", "Pt", "Pt", "Pt", "Sn", "Pt", "Pt", "Pt", "Sn"], "positions_A": [[-4.85, -0.009, 18.405], [-4.856, 1.917, 16.898], [-4.843, 1.843, 20.136], [-1.618, -0.008, 18.458], [-1.666, 1.823, 16.896], [-1.607, 1.872, 20.137], [-3.233, 2.792, 18.437], [-3.179, 4.634, 16.897], [-3.25, 4.66, 20.137], [-0.001, -0.155, 14.309], [-2.28, 1.476, 14.315], [-2.554, 4.287, 14.312], [0.004, 2.803, 14.109], [-3.233, 0.0, 11.855], [-0.808, 4.2, 11.855], [-0.808, 1.4, 11.855], [-3.233, 2.8, 12.022], [-1.616, 2.8, 9.561], [-4.041, -1.4, 9.561], [-4.041, 1.4, 9.561], [-1.616, 0.0, 9.461], [0.0, 0.0, 7.242], [-2.425, 1.4, 7.242], [-2.425, -1.4, 7.242], [0.0, 2.8, 7.004]]}}, {"contact_thickness": "5 planes", "contact_strains": [-0.0125, -0.0125], "area_A2": 27.16, "weight": 0.5, "values": {"electron_barrier_eV": 0.821, "hole_barrier_eV": 1.109, "work_function_of_slab_underside_eV": 5.225, "vacuum_level_change_on_adding_sheet_eV": -1.038, "rigid_work_of_separation_J_per_m2": 0.8, "spacing_between_outer_planes_A": 2.656}, "largest_force_eV_per_A": 0.019, "structure_from_learned_potential": {"cell_A": [[0.0, 5.6, 0.0], [-4.849, -2.8, 0.0], [0.0, 0.0, 29.445]], "symbols": ["W", "S", "Se", "W", "S", "Se", "W", "S", "Se", "Pt", "Pt", "Pt", "Sn", "Pt", "Pt", "Pt", "Sn", "Pt", "Pt", "Pt", "Sn", "Pt", "Pt", "Pt", "Sn", "Pt", "Pt", "Pt", "Sn"], "positions_A": [[-4.854, -0.012, 20.708], [-4.85, 1.914, 19.214], [-4.853, 1.837, 22.445], [-1.621, -0.012, 20.754], [-1.674, 1.827, 19.214], [-1.604, 1.862, 22.444], [-3.238, 2.787, 20.754], [-3.186, 4.622, 19.215], [-3.251, 4.663, 22.444], [-0.016, -0.214, 16.777], [-2.228, 1.495, 16.781], [-2.605, 4.321, 16.781], [0.002, 2.802, 16.437], [-3.233, 0.0, 14.264], [-0.808, 4.2, 14.264], [-0.808, 1.4, 14.264], [-3.233, 2.8, 14.434], [-1.616, 2.8, 11.948], [-4.041, -1.4, 11.948], [-4.041, 1.4, 11.948], [-1.616, 0.0, 11.893], [0.0, 0.0, 9.605], [-2.425, 1.4, 9.605], [-2.425, -1.4, 9.605], [0.0, 2.8, 9.603], [-3.233, 0.0, 7.318], [-0.808, 4.2, 7.318], [-0.808, 1.4, 7.318], [-3.233, 2.8, 7.0]]}, "structure_after_dft": {"cell_A": [[0.0, 5.6, 0.0], [-4.849, -2.8, 0.0], [0.0, 0.0, 29.445]], "symbols": ["W", "S", "Se", "W", "S", "Se", "W", "S", "Se", "Pt", "Pt", "Pt", "Sn", "Pt", "Pt", "Pt", "Sn", "Pt", "Pt", "Pt", "Sn", "Pt", "Pt", "Pt", "Sn", "Pt", "Pt", "Pt", "Sn"], "positions_A": [[-4.852, -0.009, 20.809], [-4.857, 1.914, 19.301], [-4.845, 1.844, 22.539], [-1.619, -0.008, 20.858], [-1.665, 1.824, 19.298], [-1.61, 1.871, 22.539], [-3.234, 2.791, 20.838], [-3.182, 4.635, 19.299], [-3.25, 4.659, 22.539], [-0.002, -0.147, 16.687], [-2.287, 1.473, 16.693], [-2.548, 4.284, 16.69], [0.003, 2.803, 16.505], [-3.233, 0.0, 14.233], [-0.808, 4.2, 14.233], [-0.808, 1.4, 14.233], [-3.233, 2.8, 14.414], [-1.616, 2.8, 11.926], [-4.041, -1.4, 11.926], [-4.041, 1.4, 11.926], [-1.616, 0.0, 11.885], [0.0, 0.0, 9.598], [-2.425, 1.4, 9.598], [-2.425, -1.4, 9.598], [0.0, 2.8, 9.537], [-3.233, 0.0, 7.288], [-0.808, 4.2, 7.288], [-0.808, 1.4, 7.288], [-3.233, 2.8, 6.999]]}}], "notes_on_the_results": {"notes": ["the sheet is polar, so its ionisation energy and affinity are those of the side that faces the contact; on the free sheet's far side the vacuum level differs from that side's by −0.71 eV, in r²SCAN"]}, "run_times": ["starting structure from the learned potential PET-MAD, 2 runs (25 to 29 atoms): 26 to 28 s each on 16 vCPUs (AMD EPYC).", "r²SCAN+rVV10 relaxation in our DFT code, 2 runs (25 to 29 atoms): 99 to 120 s each on 16 vCPUs (AMD EPYC).", "r²SCAN+rVV10 single point in our DFT code, 2 runs (25 to 29 atoms): 90 to 164 s each on 16 vCPUs (Intel Xeon).", "r²SCAN+rVV10 single points on the whole and its two parts in our DFT code, 2 runs (25 to 29 atoms): 41 to 102 s each on 16 vCPUs (AMD EPYC)."]}